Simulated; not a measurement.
{"formula": "K3UO2F5", "space_group": "I4_1/a", "property": "spin–orbit splittings at the band edges", "method": {"name": "r²SCAN with spin–orbit coupling", "program": "dft", "known_error": "In our tests on 11 semiconductors with no atom heavier than tellurium, r²SCAN's split-off energies were typically 5% under the measured ones (in Carrier and Wei, arXiv:cond-mat/0403409), while its gaps are usually too narrow, and its spin splittings have had only one test against measurement (Sakano et al., arXiv:1205.3005)."}, "notes": ["The bands, and so the gap, were made self-consistent with spin–orbit coupling, with no atom moved.", "The crystal has an inversion, which with time reversal keeps every level twofold, so no band's spins are split.", "Coordinates of k are in the reciprocal axes of the conventional cell.", "The remaining notes are on the crystal's structure and ground state.", "Where empty 5f levels set the gap, that in r²SCAN can be far narrower than a hybrid functional's, and we haven't tested it against measurement.", "With spin–orbit coupling a gap in r²SCAN is usually too narrow, so it needn't be nearer the real one than the gap without."], "caution": "The crystal's structure or ground state is in some doubt; see the notes after the results.", "structure": {"origin_choice": 2, "cell": {"a": 9.123, "c": 18.076}, "sites": [["K", "4a", 0, 0.25, 0.125], ["K", "4b", 0, 0.25, 0.625], ["K", "16f", 0.2127, 0.0144, 0.4861], ["U", "8e", 0, 0.25, 0.3534], ["O", "16f", 0.0479, 0.444, 0.8971], ["F", "8e", 0, 0.25, 0.4799], ["F", "16f", 0.019, 0.3951, 0.253], ["F", "16f", 0.0587, 0.4801, 0.3932]], "relaxed_in": "r²SCAN", "starting_structure": "a measured one from the Crystallography Open Database"}, "values": {"r²SCAN_gap_without_the_coupling_eV": 3.1, "r²SCAN_gap_with_the_coupling_eV": 2.71, "valence_top_at": "Γ", "conduction_bottom_at": "zone-boundary point k = (0, 0, 1)", "valence_spin_splitting_meV": 0, "valence_spin_splitting_coefficient_α_eV_Å": 0, "conduction_spin_splitting_meV": 0, "conduction_spin_splitting_coefficient_α_eV_Å": 0}, "ground_state": {"method": "r²SCAN", "program": "dft", "energy_above_hull_meV_per_atom": 0, "magnetic_order": "none"}, "notes_on_the_results": {"notes": ["Without the coupling, neither edge is a threefold level that lies clear of the other bands, so no split-off energy is given.", "The remaining notes are on the crystal's structure and ground state.", "The ground state's band edges weren't searched for again with spin–orbit coupling, so its gap with that may be too wide."]}, "run_times": {"this_property": ["r²SCAN+SOC single point with band energies (44 atoms, 16 k-points, with a search for the band edges over many further k-points): 38 s on 16 vCPUs (AMD EPYC)."]}}